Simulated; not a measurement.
{"material": "AlN/GaN on Al₀.₆₈₇₅Ga₀.₃₁₂₅N(0001)", "family": "junctions of wurtzite nitrides and oxides", "design": {"substrate": "Al0.6875Ga0.3125N", "face": "0001", "first": "AlN", "second": "GaN"}, "junction": "AlN/GaN on Al₀.₆₈₇₅Ga₀.₃₁₂₅N(0001)", "substrate": "Al0.6875Ga0.3125N", "face": "0001", "method": "VASP. Each layer is strained to the substrate's lattice and relaxed in r²SCAN+rVV10. Its band edges are HSE06's, plus the shift that spin–orbit coupling gives the valence edge in r²SCAN. A superlattice of the two, relaxed in r²SCAN, lines them up. An alloy's conduction edge is the centre of its lowest unfolded valley.", "check_against_measurements": {"summary": "Against ten measured wurtzite junctions, all with GaN or ZnO as one side, changes in the barrier for holes were worse than predicting none. That comes from ScAlN on GaN, which missed a second-hand value (Jin et al., 2020, as quoted by Lonergan et al., 2026) by 0.79 eV. Our DFT code gives the same barrier within 0.01, and the cause is unchecked. Scandium was left out of these rules after that was seen. The other nine missed by 0.07 on average, where their measured barriers average only 0.11 and none is over 0.25, so they miss the bar too. Of four barriers for electrons, two came out at about half the measured value, and one at over twice it. Larger barriers are unchecked, and the gaps weren't scored.", "properties": {"barrier for electrons": {"bar": "missed, with only four measured junctions against the six needed, which were 0.18 eV off on barriers that average 0.33", "least_change_taken_as_resolved": "0.35 eV"}, "barrier for holes": {"bar": "missed, with an error in a change of 0.25 eV, or 0.09 without one junction with scandium, where predicting no change has 0.17 and the bar is half of that", "least_change_taken_as_resolved": "0.35 eV"}}, "failed": {"barrier for holes, counting one junction with scandium, which was then left out of the family": "an error in a change of 0.25 eV, against a bar of 0.09 and 0.17 for predicting no change"}}, "limits": "The atoms are at rest and the interfaces abrupt. Each layer is taken as coherent and uniform, whether or not it could be grown so. This method's gaps are mostly too small, by up to about 0.3 eV in cubic III–V compounds, 0.5 in cubic II–VI ones and 0.9 in ZnO, so it can close a narrow gap that is really open. On this polar face the layers' polarisation gives them fields. The barriers are the steps at the interfaces, without those.", "definition": "A barrier is the step in energy that a carrier meets in passing from the first layer into the second, as the mean of the superlattice's two interfaces. For electrons it is the second layer's conduction edge less the first's, and for holes the first layer's valence edge less the second's.", "barriers_eV": {"HSE06": {"electrons": -1.387, "holes": -0.769}, "HSE06 with spin–orbit coupling": {"electrons": -1.387, "holes": -0.771}}, "alignment_as_calculated": "of type I, with both carriers in the second layer", "fields_along_0001_in_the_superlattices_layers_MV_per_cm": [6.0, -5.3], "first_layer": {"material": "AlN", "cell": "four atoms", "unstrained_a_by_Vegards_law_A": 3.102, "mean_strain_in_plane_percent": 0.81, "strain_along_growth_axis_percent": -0.46, "mean_tensile_stress_in_plane_GPa": 3.9, "mean_bond_lengths_A": {"Al–N": 1.896}, "band_gap_eV": {"HSE06": 5.461, "HSE06 with spin–orbit coupling": 5.461}, "HSE06_valleys_above_conduction_edge_eV": {"Γ": [0.0], "U": [0.79, 0.79, 0.79], "K": [0.88], "M": [1.56, 1.56, 1.56]}, "r2SCAN_splitting_of_top_two_valence_bands_eV": 0.327, "structure_before_relaxing": {"cell_A": [[3.127, 0.0, 0.0], [-1.564, 2.708, 0.0], [0.0, 0.0, 4.946]], "symbols": ["Al", "N", "Al", "N"], "positions_A": [[-0.0, 1.805, 1.237], [-0.0, 1.805, 3.091], [1.564, 0.903, 3.71], [1.564, 0.903, 0.618]]}, "structure_after_relaxing": {"cell_A": [[3.127, 0.0, 0.0], [-1.564, 2.708, 0.0], [0.0, 0.0, 4.947]], "symbols": ["Al", "N", "Al", "N"], "positions_A": [[0.0, 1.805, 1.215], [-0.0, 1.805, 3.114], [1.564, 0.903, 3.688], [1.564, 0.903, 0.64]]}}, "second_layer": {"material": "GaN", "cell": "four atoms", "unstrained_a_by_Vegards_law_A": 3.182, "mean_strain_in_plane_percent": -1.73, "strain_along_growth_axis_percent": 0.86, "mean_tensile_stress_in_plane_GPa": -8.3, "mean_bond_lengths_A": {"Ga–N": 1.93}, "band_gap_eV": {"HSE06": 3.305, "HSE06 with spin–orbit coupling": 3.303}, "HSE06_valleys_above_conduction_edge_eV": {"Γ": [-0.0], "U": [2.04, 2.04, 2.04], "K": [2.76], "M": [3.29, 3.29, 3.29]}, "r2SCAN_splitting_of_top_two_valence_bands_eV": 0.005, "structure_before_relaxing": {"cell_A": [[3.127, 0.0, 0.0], [-1.564, 2.708, 0.0], [0.0, 0.0, 5.235]], "symbols": ["Ga", "N", "Ga", "N"], "positions_A": [[-0.0, 1.805, 1.309], [-0.0, 1.805, 3.272], [1.564, 0.903, 3.927], [1.564, 0.903, 0.654]]}, "structure_after_relaxing": {"cell_A": [[3.127, 0.0, 0.0], [-1.564, 2.708, 0.0], [0.0, 0.0, 5.226]], "symbols": ["Ga", "N", "Ga", "N"], "positions_A": [[0.0, 1.805, 1.314], [-0.0, 1.805, 3.259], [1.563, 0.903, 3.927], [1.564, 0.903, 0.646]]}}, "superlattice_before_relaxing": {"cell_A": [[3.127, 0.0, 0.0], [-1.564, 2.708, 0.0], [0.0, 0.0, 30.518]], "symbols": ["Al", "N", "Al", "N", "Al", "N", "Al", "N", "Al", "N", "Al", "N", "Ga", "N", "Ga", "N", "Ga", "N", "Ga", "N", "Ga", "N", "Ga", "N"], "positions_A": [[0.0, 1.805, 1.215], [0.0, 1.805, 3.114], [1.564, 0.903, 3.688], [1.564, 0.903, 0.64], [0.0, 1.805, 6.162], [0.0, 1.805, 8.061], [1.564, 0.903, 8.635], [1.564, 0.903, 5.587], [0.0, 1.805, 11.109], [0.0, 1.805, 13.008], [1.564, 0.903, 13.582], [1.564, 0.903, 10.534], [0.0, 1.805, 16.155], [-0.0, 1.805, 18.1], [1.563, 0.903, 18.768], [1.564, 0.903, 15.487], [0.0, 1.805, 21.38], [-0.0, 1.805, 23.325], [1.563, 0.903, 23.993], [1.564, 0.903, 20.712], [0.0, 1.805, 26.606], [-0.0, 1.805, 28.551], [1.563, 0.903, 29.219], [1.564, 0.903, 25.938]]}, "superlattice_after_relaxing": {"cell_A": [[3.127, 0.0, 0.0], [-1.564, 2.708, 0.0], [0.0, 0.0, 30.518]], "symbols": ["Al", "N", "Al", "N", "Al", "N", "Al", "N", "Al", "N", "Al", "N", "Ga", "N", "Ga", "N", "Ga", "N", "Ga", "N", "Ga", "N", "Ga", "N"], "positions_A": [[0.0, 1.805, 1.223], [0.0, 1.805, 3.111], [1.564, 0.903, 3.7], [1.564, 0.903, 0.645], [0.0, 1.805, 6.175], [0.0, 1.805, 8.062], [1.564, 0.903, 8.65], [1.564, 0.903, 5.587], [0.0, 1.805, 11.123], [0.0, 1.805, 13.011], [1.564, 0.903, 13.595], [1.564, 0.903, 10.537], [-0.0, 1.805, 16.15], [-0.0, 1.805, 18.105], [1.563, 0.903, 18.76], [1.564, 0.903, 15.483], [-0.0, 1.805, 21.37], [-0.0, 1.805, 23.325], [1.563, 0.903, 23.979], [1.563, 0.903, 20.715], [-0.0, 1.805, 26.587], [-0.0, 1.805, 28.542], [1.563, 0.903, 29.2], [1.563, 0.903, 25.933]]}, "run_times": ["r²SCAN+rVV10 relaxation of a strained layer in VASP, 2 runs (4 atoms): 93 to 148 s each on 16 vCPUs (Intel Xeon).", "r²SCAN and HSE06 levels of a strained layer in VASP, 2 runs (4 atoms): 131 to 288 s each on 16 vCPUs (AMD EPYC, Intel Xeon).", "r²SCAN levels of a strained layer, without and with spin–orbit coupling, in VASP, 2 runs (4 atoms): 33 to 63 s each on 16 vCPUs (AMD EPYC).", "r²SCAN relaxation of the superlattice in VASP (24 atoms): 316 s on 16 vCPUs (Intel Xeon)."]}